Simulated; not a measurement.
{"formula": "Cs3ZnH5", "space_group": "I4/mcm", "property": "point defect", "of": {"defect": "H vacancy", "site": ["H", "4c", 0, 0, 0]}, "method": {"name": "DD-RSH-CAM supercell at one k-point, with the atoms held where r²SCAN left them after a search in PBEsol, and corrected for its size", "program": "VASP 6.6.1, with our DFT code for the band gap and the permittivities, and pydefect 0.10.1 for the correction", "known_error": "Seven anion vacancies' levels were 0.2 eV from measured ones on average."}, "notes": ["The remaining notes are on the crystal's structure and ground state.", "The gap in r²SCAN is typically 20 to 30% too narrow, by our tests."], "caution": "Some of these results are doubtful; see the notes after them.", "structure": {"cell": {"a": 8.246, "c": 12.206}, "sites": [["Cs", "4a", 0, 0, 0.25], ["Cs", "8h", 0.1781, 0.6781, 0], ["Zn", "4b", 0, 0.5, 0.25], ["H", "4c", 0, 0, 0], ["H", "16l", 0.1149, 0.6149, 0.3297]], "relaxed_in": "r²SCAN", "starting_structure": "a calculated one from the Materials Project"}, "values": {"host_band_gap_eV": 5.11, "stable_charges": [1, 0, -1], "further_charges_may_be_stable": true, "transition_levels": [{"charges": "+1/0", "above_valence_band_eV": 3.11, "below_conduction_band_eV": 2.0}, {"charges": "0/-1", "above_valence_band_eV": 5.08, "below_conduction_band_eV": 0.02}]}, "ground_state": {"method": "r²SCAN", "program": "our DFT code", "energy_above_hull_meV_per_atom": 0, "magnetic_order": "none"}, "notes_on_the_results": {"notes": ["Charges from +1 to −1 were calculated, in a supercell of 72 atoms whose images lie 11.7 Å apart. There, at one mean-value k-point, away from Γ, VASP relaxed seven defect structures with PBEsol, and then, with r²SCAN, the best at each charge that the defect held. A relaxation stops, often at its first step in the second functional, once it is predicted to gain under 4 meV more in the first or 8 meV in the second, and that gain is counted. One that runs out of steps may have up to 50 meV left. The size correction (after Kumagai and Oba) uses a static permittivity of 8.0 to 8.6 by axis. Of two sites it is on the one that is lowest at a charge of +1, by 0.68 eV in PBEsol. Its other charges were started only there, and on another site its levels may differ.", "VASP then ran DD-RSH-CAM on three of the defect's structures and on the perfect cell, with the atoms held. Those are the states that were stable in r²SCAN or might become so, and the hybrid hasn't tested any other charge. The valence-band top is the perfect cell's highest level, moved by r²SCAN's step from its k-point to the true top, and the gap of 5.1 eV is DD-RSH-CAM's by our DFT code. DD-RSH-CAM's share of exact exchange falls from 100% at short range to 32% at long range, which is the inverse of the crystal's electronic permittivity, and is half way between at 0.4 Å.", "As the Fermi level rises through the gap, the defect's charge seems to go from +1 to 0, then −1. (+1/0) lies 3.11 eV above the valence-band top and 2.00 eV below the conduction-band bottom. (0/−1) lies 5.08 eV above the valence-band top and 0.02 eV below the conduction-band bottom.", "Counting from the valence-band top, the study from r²SCAN's energies, in HSE06's gap of 3.7 eV, has (+1/0) at 2.38 eV. That puts (+1/0) 1.33 eV below HSE06's conduction-band bottom.", "At a charge of +1, its 6 nearest Cs (at first 3.04 Å away) move about 0.15 Å outwards. At a charge of 0, with one unpaired electron and 88% of the atoms' spin on six Cs, its 6 nearest Cs (at first 3.04 Å away) move about 0.1 Å outwards. At a charge of −1, its 6 nearest Cs (at first 3.04 Å away) move about 0.1 Å outwards.", "The study in r²SCAN has these doubts, which the hybrid hasn't tested. A separate search, for the crystal's doping limits, found this defect lower, with a formation energy at the valence-band top of 3.64 eV at a charge of −1, though perhaps on another site. So a stable charge or a level may be missing or wrong here.", "The level (0/−1) lies so near the conduction-band bottom that the charge −1 may not be stable."]}, "run_times": {"this_property": ["Our DFT code, r²SCAN DFPT permittivity and Born charges with their ground state (18 atoms, 3×3×3 k-mesh, further k-points of its own for the field's response): 13 s on 16 vCPUs (AMD EPYC).", "Our DFT code, RPA@r²SCAN dielectric matrix at one q-point with its ground state (18 atoms, 1 k-point, 1,731 empty bands, 150 eV screening cutoff): 29 s on 16 vCPUs (AMD EPYC).", "Our DFT code, DD-RSH-CAM single point (18 atoms, 16 k-points): 35 s on 16 vCPUs (AMD EPYC).", "Our DFT code, r²SCAN single point (18 atoms, 3×3×3 k-mesh): 7 s on 4 vCPUs (AMD EPYC).", "Our DFT code, HSE06 single point (18 atoms, 16 k-points): 36 s on 16 vCPUs (AMD EPYC).", "Our DFT code, r²SCAN single point with band energies (18 atoms, 75 k-points, bands at 4 k-points): 10 s on 4 vCPUs (AMD EPYC).", "Our DFT code, r²SCAN DFPT Γ-point phonons, permittivity and Born charges with their ground state (18 atoms, 3×3×3 k-mesh, further k-points of its own for the field's response): 28 s on 16 vCPUs (AMD EPYC).", "pydefect, finite-size charge corrections, 8 runs: 2 to 3 s each on 4 vCPUs (AMD EPYC), summing to 17 s.", "Its runs, timed or not, include those on the perfect crystal, and the semilocal search for the defect's structures."]}}